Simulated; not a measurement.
{"formula": "HfMn3Pd12", "space_group": "P4/mmm", "property": "relaxed structure and formation energy", "method": {"name": "r²SCAN", "program": "dft", "known_error": "On magnetic metals in our tests, it missed measured formation enthalpies by 0.08 eV per atom and volumes by 2% on average. Its competing phases and elements may have used any of our builds. Put on one zero, their energies agreed within 0.13 meV per atom in nine of ten, but about one magnetic run in fifty ended in another state."}, "notes": ["A learned potential took the relaxation's first steps, and DFT finished it. No distortion of lower symmetry was looked for, except any that an order of spins or orbitals brings, so the crystal may be unstable against one.", "The values with spin–orbit coupling rest on a further run, with no atom moved and the spins started along c. All the others leave it out.", "The hull is built from a list of measured and predicted phases of these elements, in the same method. Most of those were relaxed by a learned potential and then loosely by DFT, which in a few left the potential's cell as it was.", "In our tests the cohesive energies of 22 transition metals missed by 0.4 eV per atom on average, and a compound carries its elements' errors in proportion.", "The states at the Fermi level are averaged over about 0.1 eV.", "A label such as Mn1 counts that element's sites, in the structure's order.", "The formation energy is relative to hcp Hf, antiferromagnetic δ-Mn (lower in r²SCAN than its usual form) and fcc Pd (ferromagnetic in r²SCAN, unlike the real metal; the moments lower that metal by about 10 meV per Pd atom).", "Our list of phases has no other structure of this formula, so none was compared.", "r²SCAN can give a metal moments that are too large, or that the real one lacks, and can choose the wrong order."], "caution": "Some of these results are doubtful; see the notes after them.", "structure": {"cell": {"a": 3.933, "c": 15.633}, "sites": [["Hf", "1a", 0, 0, 0], ["Mn", "1b", 0, 0, 0.5], ["Mn", "2g", 0, 0, 0.254], ["Pd", "1c", 0.5, 0.5, 0], ["Pd", "1d", 0.5, 0.5, 0.5], ["Pd", "2h", 0.5, 0.5, 0.252], ["Pd", "4i", 0, 0.5, 0.1271], ["Pd", "4i", 0, 0.5, 0.3767]], "relaxed_in": "r²SCAN", "before_relaxation": {"source": "a calculated one from the Alexandria database", "space_group": "P4/mmm", "cell": {"a": 3.958, "c": 15.707}, "sites": [["Hf", "1a", 0, 0, 0], ["Mn", "1b", 0, 0, 0.5], ["Mn", "2g", 0, 0, 0.254], ["Pd", "1c", 0.5, 0.5, 0], ["Pd", "1d", 0.5, 0.5, 0.5], ["Pd", "2h", 0.5, 0.5, 0.2524], ["Pd", "4i", 0, 0.5, 0.1276], ["Pd", "4i", 0, 0.5, 0.3767]]}}, "values": {"formation_energy_eV_per_atom": -0.496, "energy_above_hull_meV_per_atom": 5, "cohesive_energy_eV_per_atom": 4.57, "band_gap_eV": 0.0, "states_at_fermi_level_per_eV_per_atom": 0.63, "unenhanced_sommerfeld_coefficient_mJ_per_K2_per_mol_of_atoms": 1.48, "density_g_per_cm3": 11.13, "volume_Å3_per_atom": 15.11, "magnetic_order": "antiferromagnetic", "kind_of_order_is_decided_in_this_method": false, "net_moment_μB_per_formula_unit": 0.0, "formation_energy_with_spin_orbit_eV_per_atom": -0.493, "band_gap_with_spin_orbit_eV": 0.0, "states_at_fermi_level_with_spin_orbit_per_eV_per_atom": 0.64, "dimensions_of_bonding": 3, "is_polar": false, "nearest_neighbours_Å": {"Mn–Pd": 2.75, "Pd–Pd": 2.75, "Hf–Pd": 2.78}, "neighbours": {"Hf": "12 Pd (4 at 2.78 and 8 at 2.79 Å) [cuboctahedron]", "Mn1 and Mn2": "12 Pd at 2.75 to 2.79 Å [cuboctahedron]", "Pd1": "4 Hf at 2.78 Å and 8 Pd at 2.79 Å [cuboctahedron]", "Pd2 and Pd3": "8 Pd at 2.75 to 2.77 Å and 4 Mn at 2.78 Å [cuboctahedron]", "Pd4": "8 Pd (2 at 2.77, 4 at 2.78 and 2 at 2.79 Å), 2 Mn at 2.79 Å and 2 Hf at 2.79 Å [cuboctahedron]", "Pd5": "4 Mn at 2.75 Å and 8 Pd (2 at 2.75, 2 at 2.77 and 4 at 2.78 Å) [cuboctahedron]"}, "shortest_distances_of_other_pairs_Å": {"Mn–Mn": 3.85, "Hf–Hf": 3.93, "Hf–Mn": 3.97}, "lowest_mixture_of_other_formulas": [{"formula": "HfPd5", "space_group": "Cmmm", "share_of_atoms": 0.375, "formation_energy_eV_per_atom": -0.64, "structure_is_from": "the Materials Project"}, {"formula": "MnPd2", "space_group": "Pnma", "share_of_atoms": 0.375, "formation_energy_eV_per_atom": -0.454, "structure_is_from": "the Materials Project"}, {"formula": "MnPd3", "space_group": "I4/mmm", "share_of_atoms": 0.25, "formation_energy_eV_per_atom": -0.364, "structure_is_from": "the Materials Project"}], "energy_above_that_mixture_meV_per_atom": 5}, "notes_on_the_results": {"notes": ["The relaxed crystal is itself among the listed phases, one from Alexandria.", "The magnetic order is undecided, since the lowest states are too close to rank with confidence."]}, "run_times": {"relaxation_and_ground_state": ["The learned potential PET-OMat, first guess at the structure, which DFT may not use (16 atoms): 9 s on 4 vCPUs (Intel Xeon).", "r²SCAN single point, 17 runs (spin-polarised): from 16 s (16 atoms, 32 k-points) to 6.2 min (32 atoms, 128 k-points, light settings) on 4 vCPUs, summing to 31 min.", "r²SCAN single point, 2 runs (spin-polarised, light settings): 4 s (32 atoms, 128 k-points) and 8 s (64 atoms, 64 k-points) on one H100 GPU.", "r²SCAN single point, 2 runs (spin-polarised): 34 s (32 atoms, 128 k-points, light settings) and 48 s (16 atoms, 1,152 k-points) on 16 vCPUs.", "r²SCAN relaxation (16 atoms, 196 k-points, spin-polarised, 4 steps): 83 s on 4 vCPUs (Intel Xeon).", "r²SCAN relaxation (32 atoms, 576 k-points, spin-polarised, 4 steps): 10 s on one H100 GPU.", "r²SCAN single point with band energies (32 atoms, 576 k-points, bands at 77 k-points, spin-polarised): 2.0 min on 16 vCPUs (AMD EPYC).", "r²SCAN single point with density of states (32 atoms, 64 k-points, 512-point k-mesh for the density of states, spin-polarised): 85 s on 16 vCPUs (AMD EPYC).", "r²SCAN+SOC single point with density of states (32 atoms, 64 k-points, 512-point k-mesh for the density of states): 3.3 min on 16 vCPUs (AMD EPYC).", "Together these used 4.3 vCPU-hours and 21 s of an H100."]}}